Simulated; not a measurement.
{"material": "Fm-3m YB₁₂(111) on Fm-3m Pd(111)", "family": "joints between two conductors", "design": {"substrate": "Pd", "film": "YB12", "fit": 1}, "method": "One abrupt interface between two stoichiometric slabs in vacuum, at 0 K, with the film strained to the substrate. Indices are on the axes of each space group's standard setting. Each crystal was relaxed beforehand in r²SCAN+rVV10 in VASP. The learned potential PET-MAD ranked its faces and endings, and with D3 chose the arrangement, and but for magnetic metals and some other magnets set the film's thinning and inner displacements and each slab's far face, which DFT holds as they are. r²SCAN+rVV10 in our DFT code (PAW, 480 eV, dipole correction) relaxed up to 6 Å on each side of the interface, and the same atoms of each slab alone, for up to three pairs of endings. The values are those of the pair with the highest work of separation less the cost of its two cuts, which is the potential's less what the bare slabs gain in DFT.", "check_against_measurements": {"summary": "The works were compared with published values for 30 pairs. The 6 pairs of solid elements, whose values rest on estimated surface energies, were 0.27 J/m² off (root mean square), but the 24 of a metal on a carbide, nitride or boride, mostly measured as liquid drops and then raised by 28% (the median by which the solid metals' calculated surface energies exceed their liquids' measured surface tensions), were 1.3 J/m² too high on average, and their differences hardly beat predicting none (1.15 against 1.26 J/m²). The work functions of 41 faces, nearly all of elements, were 0.31 eV off, and 0.11 eV too low on average. Works between other compounds, and the distance, are unchecked. About a fifth of the library was added after this comparison: most of its magnets, ordered alloys and semimetals, every crystal of over 24 atoms, and those with Pr, Nd or a noble gas.", "properties": {"work of separation": {"bar": "missed, with an error in a change of 1.18 J/m², against a bar of 0.45 and 1.44 for predicting no change", "least_change_taken_as_resolved": "1.45 J/m²"}, "contact potential": {"bar": "missed, with an error in a change of 0.41 eV, against a bar of 0.30 and 0.82 for predicting no change", "least_change_taken_as_resolved": "0.45 eV"}}}, "warnings": ["Nothing tests how far the two crystals would react in time, or whether this interface could be grown. Other faces, endings or oxygen contents can give very different values."], "substrate": {"formula": "Pd", "space_group": "Fm-3m", "lattice_lengths_A": [3.897, 3.897, 3.897], "face": "(111)", "cells_in_the_ending": 1, "outer_planes_before_relaxing": "Pd, Pd at 2.3 Å", "bare_work_function_eV": 5.33}, "film": {"formula": "YB12", "space_group": "Fm-3m", "lattice_lengths_A": [7.488, 7.488, 7.488], "face": "(111)", "cells_in_the_ending": 1, "outer_planes_before_relaxing": "B₆, B₃ at 1.5 Å, Y at 2.2 Å, B₃ at 2.9 Å", "on_the_relaxed_bare_face": "each element's outermost atom lies at a depth of 0.0 Å for B and 2.1 Å for Y", "note": "The lattice lengths are the unstrained crystal's, and the bare levels the strained film's.", "bare_work_function_eV": 5.8}, "fit": "1 cell of YB₁₂(111) on 4 of Pd(111), with [1-10] along [10-1], in 26.3 Å² and 63 atoms; the film is strained by +4.1% and +4.1% in the plane and −0.6% along its normal", "values": {"work_of_separation_J_per_m2": 5.0, "shortest_distance_across_A": 2.15, "contact_potential_eV": 0.47}, "standard_errors": {}, "definitions": {"work_of_separation_J_per_m2": "The energy to part the interface into two relaxed slabs, with the film still strained.", "shortest_distance_across_A": "The shortest distance between an atom of the substrate and one of the film.", "contact_potential_eV": "The film's work function less the substrate's, on the bare faces that join."}, "search": ["the learned potential PET-MAD, with D3's dispersion, relaxed 32 placings of 2 pairs of endings, and has a work of separation of 5.26 J/m² for this one", "YB₁₂ ends, before relaxing and in one cell of its face, in B₆, B₃ at 1.5 Å, Y at 2.2 Å, B₃ at 2.9 Å"], "other_endings": ["in the same DFT with YB₁₂ ending in B₃, Y at 0.7 Å, B₃ at 1.4 Å, B₆ at 2.9 Å, which ranks 1.01 J/m² behind: contact potential −0.65 eV and work of separation 4.12 J/m², with a bare work function of 4.68 eV for YB₁₂ and B–Pd nearest across (its joined cell's furthest atom, of Pd, moved 0.13 Å)"], "bonding": "shortest distance across 2.15 Å (B–Pd, the film's atom first); contacts within 1.17 times their covalent radii and 0.7 Å of both atoms' shortest: B–Pd 45.6 per nm² at 2.15–2.30 Å", "structure": {"cell_A": [[5.512, 0.0, 0.0], [-2.756, 4.773, 0.0], [0.0, 0.0, 38.4]], "symbols": "Pd Pd Pd Pd Pd Pd Pd Pd Pd Pd Pd Pd Pd Pd Pd Pd Pd Pd Pd Pd Pd Pd Pd Pd B B B Y B B B B B B B B B B B B Y B B B B B B B B B B B B Y B B B B B B B B B", "substrate_atoms": 24, "positions_from_the_learned_potential_A": [[1.38, 0.8, 7.1], [0.0, 1.59, 9.36], [-1.38, 2.39, 11.59], [1.38, 0.79, 13.81], [0.0, 1.57, 16.09], [-2.75, 4.77, 18.79], [0.0, 3.18, 7.1], [-1.38, 3.97, 9.36], [2.76, 4.77, 11.59], [0.0, 3.18, 13.83], [-1.39, 3.99, 16.09], [4.13, 2.38, 18.29], [4.14, 0.8, 7.1], [2.76, 1.59, 9.36], [1.38, 2.39, 11.59], [4.14, 0.79, 13.81], [2.76, 1.59, 16.02], [2.76, 0.01, 18.28], [2.76, 3.18, 7.1], [1.38, 3.97, 9.36], [0.0, 4.77, 11.59], [2.76, 3.19, 13.81], [1.4, 3.99, 16.09], [1.4, 2.38, 18.29], [3.56, 2.06, 31.29], [1.95, 2.06, 31.29], [2.76, 0.66, 31.3], [2.75, 4.77, 30.8], [-0.89, 2.67, 30.16], [0.89, 2.67, 30.16], [-0.0, 4.21, 30.16], [3.68, 0.01, 28.7], [4.58, 1.57, 28.7], [1.82, 0.01, 28.7], [0.92, 1.57, 28.7], [3.65, 3.18, 28.69], [1.85, 3.18, 28.69], [0.92, 3.71, 27.24], [-0.92, 3.71, 27.24], [-0.0, 2.12, 27.25], [2.75, 1.59, 26.57], [1.83, 4.24, 25.88], [-1.83, 4.24, 25.88], [-0.0, 1.06, 25.89], [0.92, 1.6, 24.43], [1.83, 3.16, 24.43], [4.58, 1.6, 24.43], [3.68, 3.16, 24.42], [0.9, 4.76, 24.42], [-0.9, 4.77, 24.42], [0.92, 0.53, 22.98], [4.6, 0.53, 22.98], [2.75, 3.71, 22.98], [0.0, 3.18, 22.27], [1.84, 1.06, 21.61], [3.67, 1.06, 21.61], [2.76, 2.64, 21.62], [-1.84, 3.23, 20.21], [-0.96, 4.75, 20.21], [1.85, 3.23, 20.21], [0.97, 4.75, 20.2], [0.88, 1.55, 20.2], [-0.87, 1.55, 20.2]], "relaxed_positions_A": [[1.38, 0.8, 7.1], [0.0, 1.59, 9.36], [-1.38, 2.39, 11.59], [1.37, 0.8, 13.82], [-0.0, 1.57, 16.1], [-2.74, 4.77, 18.79], [0.0, 3.18, 7.1], [-1.38, 3.97, 9.36], [2.76, 4.77, 11.59], [-0.01, 3.19, 13.85], [-1.4, 3.99, 16.1], [4.13, 2.37, 18.31], [4.14, 0.8, 7.1], [2.76, 1.59, 9.36], [1.38, 2.39, 11.59], [4.13, 0.8, 13.82], [2.75, 1.59, 16.04], [2.77, 0.01, 18.31], [2.76, 3.18, 7.1], [1.38, 3.97, 9.36], [0.0, 4.77, 11.59], [2.75, 3.19, 13.82], [1.39, 3.99, 16.1], [1.4, 2.37, 18.32], [3.57, 2.06, 31.34], [1.96, 2.06, 31.34], [2.76, 0.66, 31.35], [2.76, 4.77, 30.85], [-0.88, 2.67, 30.21], [0.9, 2.67, 30.21], [0.0, 4.21, 30.21], [3.69, 0.01, 28.75], [4.59, 1.57, 28.75], [1.82, 0.01, 28.75], [0.93, 1.57, 28.75], [3.66, 3.18, 28.74], [1.86, 3.18, 28.74], [0.92, 3.71, 27.29], [-0.91, 3.71, 27.3], [0.0, 2.12, 27.3], [2.76, 1.59, 26.62], [1.84, 4.24, 25.93], [-1.83, 4.24, 25.93], [0.0, 1.06, 25.94], [0.93, 1.6, 24.48], [1.84, 3.16, 24.48], [4.59, 1.6, 24.48], [3.69, 3.16, 24.48], [0.91, 4.76, 24.47], [-0.9, 4.77, 24.47], [0.93, 0.53, 23.02], [4.6, 0.53, 23.02], [2.76, 3.71, 23.02], [0.0, 3.18, 22.3], [1.85, 1.06, 21.65], [3.67, 1.06, 21.65], [2.76, 2.64, 21.65], [-1.83, 3.24, 20.23], [-0.97, 4.74, 20.23], [1.85, 3.24, 20.24], [0.98, 4.74, 20.24], [0.87, 1.55, 20.23], [-0.86, 1.56, 20.23]], "largest_force_eV_per_A": 0.009}, "run_times": ["structure search with the learned potential PET-MAD and D3 (63 atoms): 199 s on 16 vCPUs (Intel Xeon).", "r²SCAN+rVV10 relaxation of a slab in our DFT code, 5 runs (24 to 63 atoms): 26 to 242 s each on 16 vCPUs (AMD EPYC, Intel Xeon).", "r²SCAN+rVV10 single point of a slab in our DFT code, 5 runs (24 to 63 atoms): 17 to 187 s each on 16 vCPUs (AMD EPYC, Intel Xeon)."]}